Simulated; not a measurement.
{"formula": "Sc3Hf4Zr", "space_group": "Pmm2", "property": "orbital make-up of the electronic states", "method": {"name": "r²SCAN, with Löwdin's projections of the states", "program": "our DFT code", "known_error": "In our tests on 61 crystals, our DFT code and VASP agreed within 0.05 eV on a centre and 1 point on a share nine times in ten, but another choice of orbitals often changes a share by 10 to 60% of itself, and typically moves a centre by 0.1 eV, or by 0.3 for an early metal's d and 0.7 for a metal's p."}, "notes": ["Our DFT code projects the states on free atoms' orbitals, made orthogonal by Löwdin's method, and our own script averages over energy, so counts and shares are approximate.", "A shell's centre is the mean energy of the middle 80% of its filled states, over all its element's atoms, and its marks are the means around their 10% and 90% points. Its count includes its share of the bonds, so a formally empty shell has one too.", "Energies are from the Fermi level, and states are counted down to −17 eV. A shell may have gaps between its marks, so its centre is a mean and needn't be a level. Weight in a distant band can pull a mark far out, and the centre too.", "Densities of states are of both spins, and are converged to about 5%, except beside narrow peaks and in dips. Those at the Fermi level are averaged over about 0.1 eV, so beside a steep edge they take in its tail.", "The rest of the states lies in shells that aren't named, such as most elements' outer s, or in no orbital, as between the atoms. Most metals' empty p shells aren't projected on, so their neighbours' counts and shares take in part of that weight.", "The d shell of Sc is wide enough to take in part of the neighbours' states, so its weight in the filled states and at the Fermi level can be too high.", "These states are calculated without spin–orbit coupling, which would split Hf 5d."], "values": {"filled_shells": {"Sc 3d": {"electrons_per_atom": 1.9, "centre_eV": -1.05, "lower_mark_eV": -2.6, "upper_mark_eV": -0.2}, "Hf 5d": {"electrons_per_atom": 3.0, "centre_eV": -1.27, "lower_mark_eV": -2.7, "upper_mark_eV": -0.3}, "Zr 4d": {"electrons_per_atom": 3.3, "centre_eV": -1.31, "lower_mark_eV": -2.8, "upper_mark_eV": -0.3}}, "states_at_the_fermi_level_per_eV_per_atom": 0.86, "mean_states_per_eV_per_atom_in_ranges_from_the_fermi_level": {"−1.5 to 0 eV": 1.26, "−0.3 to 0 eV": 1.2, "0 to 0.3 eV": 0.84, "0 to 1.5 eV": 1.08}, "shares_at_the_fermi_level_percent": {"Hf 5d": 50, "Sc 3d": 27, "Zr 4d": 9, "the rest": 13}, "states_at_the_fermi_level_per_eV_per_atom_of_its_element": {"Sc 3d": 0.63, "Hf 5d": 0.85, "Zr 4d": 0.64}}, "structure": {"cell": {"a": 3.155, "b": 4.91, "c": 11.766}, "sites": [["Sc", "1a", 0, 0, 0], ["Sc", "1b", 0, 0.5, 0.1259], ["Sc", "1c", 0.5, 0, 0.5011], ["Hf", "1a", 0, 0, 0.7447], ["Hf", "1b", 0, 0.5, 0.3809], ["Hf", "1c", 0.5, 0, 0.2445], ["Hf", "1d", 0.5, 0.5, 0.8767], ["Zr", "1d", 0.5, 0.5, 0.6267]], "relaxed_in": "r²SCAN", "starting_structure": "a calculated one from the Alexandria database"}, "ground_state": {"method": "r²SCAN", "program": "our DFT code", "energy_above_hull_meV_per_atom": 55, "magnetic_order": "none"}, "notes_on_the_results": {"notes": ["Within 1.5 eV of the Fermi level the density of states, per eV and atom and averaged over about 0.1 eV, is highest (1.81) at +1.40 eV. Within 1.5 eV of the Fermi level it is lowest (0.81) at +0.10 eV."]}, "run_times": {"this_property": ["Our DFT code, r²SCAN single point with density of states (8 atoms, 231 k-points, 1,764-point k-mesh for the density of states): 59 s on 16 vCPUs (AMD EPYC)."]}}